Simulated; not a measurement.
{"formula": "Sr2Mg2P3", "space_group": "C2/m", "property": "lattice thermal conductivity", "of": {"temperature_K": 600}, "method": {"name": "the phonons' Boltzmann equation with three-phonon, four-phonon and isotope scattering, and wave-like tunnelling between branches, on forces from r²SCAN", "program": "The DFT code, phono3py 4.13 and FourPhonon 1.3, with our own scripts for the force constants", "known_error": "In our test of r²SCAN near 300 K on 44 crystals that are bonded in three dimensions, it lay typically 13% above single crystals' measured values and 50% above polycrystals', and one in ten was off by a factor of 2."}, "notes": ["The crystal is taken as perfectly ordered, and any mixing of its elements on one kind of site, as in a solid solution, would usually lower the conductivity, and greatly if their masses differ widely.", "The conductivity is a mean over directions, for the perfect lattice as it is at 0 K, whether or not that survives to this temperature.", "The force constants were fitted to the forces in 100 randomly displaced supercells, with Born charges found by perturbation theory with r²SCAN.", "The strongest bonds set the cubic forces' share, which says little of a loosely held atom.", "The carriers' medians are weighted by the heat that each mode carries, and that of the free path needn't be the product of the other two. These medians follow whichever modes still carry the heat, so more scattering can raise them.", "Branches are counted from the lowest at each wavevector.", "The phonons' mesh has 450 wavevectors, and a listed mode's share of the heat is that of all its equivalent wavevectors together. The modes nearest Γ also stand for the longer waves that the mesh misses, so their shares, and those of the lowest frequencies, depend on the mesh.", "Tunnelling between branches is in the conductivity, and is left out of the shares of the heat and of the medians.", "An element's sites are numbered in the order in which the structure lists them.", "Wavevectors q are in the reciprocal axes of the conventional cell."], "structure": {"cell": {"a": 16.12, "b": 4.31, "c": 12.034, "beta": 126.3}, "sites": [["Sr", "4i", 0.1151, 0, 0.4643], ["Sr", "4i", 0.2285, 0, 0.8295], ["Mg", "4i", 0.0883, 0, 0.1552], ["Mg", "4i", 0.4604, 0, 0.1834], ["P", "4i", 0.1152, 0, 0.9633], ["P", "4i", 0.3481, 0, 0.6992], ["P", "4i", 0.4326, 0, 0.3856]], "relaxed_in": "r²SCAN", "starting_structure": "a calculated one from the Alexandria database"}, "values": {"conductivity_W_per_m_K": 1.7, "conductivity_by_axis_W_per_m_K": {"a": 1.4, "b": 2.2, "c": 1.5}, "principal_conductivities_W_per_m_K": [1.3, 1.5, 2.2], "isotopically_pure_conductivity_W_per_m_K": 1.7, "conductivity_in_100_nm_grains_W_per_m_K": 1.4, "conductivity_by_axis_within_one_100_nm_grain_W_per_m_K": {"a": 1.1, "b": 1.8, "c": 1.2}, "frequency_below_which_heat_is_carried_in_100_nm_grains_cm-1": {"50%": 61, "90%": 182}, "percent_of_heat_by_the_lowest_three_branches_in_100_nm_grains": 66, "lattice_thermal_diffusivity_mm2_per_s": 1.0, "isochoric_heat_capacity_MJ_per_m3_K": 1.68, "heat_carriers": {"median_free_path_nm": 20, "median_speed_km_per_s": 3.1, "median_lifetime_ps": 5.1, "percent_of_heat_capacity_that_carries_half_the_heat": 0.57}, "frequency_below_which_heat_is_carried_cm-1": {"50%": 51, "90%": 164}, "percent_of_heat_by_frequency_cm-1": {"0 to 50": 46, "50 to 75": 25, "75 to 100": 10, "100 to 125": 3, "125 to 150": 4, "150 to 175": 3, "175 to 200": 3, "200 to 225": 1, "over 225": 4}, "percent_of_heat_by_branch": {"1": 22, "2": 23, "3": 29, "4": 3, "5": 3, "6": 1, "7 to 42": 20}, "modes_that_carry_the_most_heat": [{"branch": 3, "at": "q = (0, 1/15, 0)", "equivalent_wavevectors": 2, "frequency_cm-1": 30, "speed_km_per_s": 5.8, "lifetime_ps": 41, "percent_of_heat": 7.0}, {"branch": 3, "at": "q = (0, 0, 1/5)", "equivalent_wavevectors": 2, "frequency_cm-1": 40, "speed_km_per_s": 5.7, "lifetime_ps": 16, "percent_of_heat": 3.9}, {"branch": 3, "at": "q = (1/3, 1/15, −1/5)", "equivalent_wavevectors": 4, "frequency_cm-1": 50, "speed_km_per_s": 5.4, "lifetime_ps": 6.9, "percent_of_heat": 2.4}, {"branch": 1, "at": "q = (0, 1/15, 1/5)", "equivalent_wavevectors": 4, "frequency_cm-1": 28, "speed_km_per_s": 3.1, "lifetime_ps": 18, "percent_of_heat": 2.1}, {"branch": 3, "at": "q = (1/3, 0, 0)", "equivalent_wavevectors": 2, "frequency_cm-1": 47, "speed_km_per_s": 5.3, "lifetime_ps": 10, "percent_of_heat": 2.1}, {"branch": 3, "at": "q = (1/3, 0, −1/5)", "equivalent_wavevectors": 2, "frequency_cm-1": 43, "speed_km_per_s": 5.8, "lifetime_ps": 8.0, "percent_of_heat": 2.1}, {"branch": 3, "at": "q = (0, 1/15, 1/5)", "equivalent_wavevectors": 4, "frequency_cm-1": 49, "speed_km_per_s": 5.4, "lifetime_ps": 5.6, "percent_of_heat": 2.0}, {"branch": 2, "at": "q = (1/3, 1/15, −1/5)", "equivalent_wavevectors": 4, "frequency_cm-1": 33, "speed_km_per_s": 3.6, "lifetime_ps": 12, "percent_of_heat": 1.8}], "heat_capacity_weighted_anharmonic_linewidth_percent_of_frequency": 3.7, "cubic_forces_at_classical_thermal_displacements_percent_of_harmonic": 27, "four_phonon_percent_of_heat_carrying_phonons_scattering": 9, "tunnelling_percent_of_conductivity": 14}, "ground_state": {"method": "r²SCAN", "program": "dft", "energy_above_hull_meV_per_atom": 32, "magnetic_order": "none"}, "notes_on_the_results": {"notes": ["The direction of the lowest principal value lies 5° from the normal to b and c.", "The conductivity would be 10% higher without four-phonon scattering, and 1% lower in the relaxation-time approximation.", "Our own correction for the longest sound waves, which phono3py's mesh samples poorly, gives 13% of the conductivity.", "The grains' walls are taken to scatter every phonon. The conductivity in grains includes 0.23 W/(m K) of tunnelling, which was calculated again with the walls' scattering added to the modes' widths. The values by axis within one grain include tunnelling.", "Tunnelling isn't calculated again for the mean values without four-phonon scattering and with one isotope of each element, but is held at 0.23 W/(m K).", "By the fitted force constants, the lowest optical mode at Γ is 83 cm⁻¹, moving the atoms mostly along b, with 93% of its kinetic energy on Sr (54% on Sr1 and 39% on Sr2); and the lowest mode of the waves that double the cell, at q = (0, 0, 1/2), is 52 cm⁻¹, moving the atoms mostly along b, with 60% of its kinetic energy on Sr (52% on Sr2), 23% on P (12% on P1) and 17% on Mg. A mode can be low because its atoms are heavy, so these shares needn't show which atom is held most loosely.", "A separate calculation of its harmonic spectrum, by frozen waves, found no imaginary mode at its own wavevectors.", "The remaining notes are on the crystal's structure and ground state.", "At its size, the gap in r²SCAN is typically 20 to 40% too narrow, by our tests, and can be under half the real one."]}, "run_times": {"this_property": ["Drawing of randomly displaced supercells: 2 s on 4 vCPUs (AMD EPYC).", "r²SCAN single point, 104 runs: from 7 s (56 atoms, 4 k-points) to 37 s (70 atoms, 18 k-points) on 16 vCPUs, summing to 25 min.", "r²SCAN DFPT permittivity and Born charges with their ground state (14 atoms, 81 k-points, 375-point k-mesh for the density and further k-points of its own for the field's response): 1.7 min on 16 vCPUs (AMD EPYC).", "phono3py and FourPhonon, phonon Boltzmann transport with three-phonon scattering and randomly sampled four-phonon processes, after a fit of force constants to given forces (14 atoms, 450 three-phonon q-points): 4.1 min on 16 vCPUs (AMD EPYC).", "Together these used 8.2 vCPU-hours."]}}